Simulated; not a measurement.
{"formula": "FeCoIr6", "space_group": "P4/mmm", "property": "magnetocrystalline anisotropy and orbital moments", "method": {"name": "r²SCAN with spin–orbit coupling, in the projected form, by second variation, summed by tetrahedra", "program": "dft", "known_error": "On 20 ferromagnetic metals in our tests, given their measured structures and orders, it had the measured easy direction for 16 and the anisotropy constant within a factor of two for 10, but another order can reverse its sign. r²SCAN has no unique form for spins that can tilt. On 60 random magnets with small cells, in the DFT code but with smearing, older PAW data and coarser k-meshes, the spin–orbit part in its multicollinear form, which we trust less, differed from the projected form's by a median of 21%, and had the other sign for 6. In the projected form, second variation came within 10% of self-consistent runs for 56 of the 58 of those that had both."}, "notes": ["With so heavy an element, second variation can be a third off a self-consistent result.", "The anisotropy is for 0 K, and includes the dipolar energy. We haven't tested the orbital moments against measurements.", "The remaining notes are on the crystal's structure and ground state.", "r²SCAN puts the magnetic metals Cr, Fe and Co too low in energy beside many of their compounds, so one that has been made can seem unstable, most of all where that element is among its competing phases.", "r²SCAN can give a metal moments that are too large, or that the real one lacks, and can choose the wrong order."], "values": {"anisotropy_constant_MJ_per_m3": 1.9, "anisotropy_energy_meV_per_magnetic_atom": 0.65, "easy_axis": "c", "direction_is_clear_of_the_k_point_error": true, "orbital_moments_μB": {"spins along c": {"Fe": 0.067, "Co": 0.048}, "spins along a": {"Fe": 0.096, "Co": 0.064}}}, "structure": {"cell": {"a": 3.805, "c": 7.556}, "sites": [["Fe", "1a", 0, 0, 0], ["Co", "1b", 0, 0, 0.5], ["Ir", "1c", 0.5, 0.5, 0], ["Ir", "1d", 0.5, 0.5, 0.5], ["Ir", "4i", 0, 0.5, 0.2512]], "relaxed_in": "r²SCAN", "starting_structure": "a calculated one from the Alexandria database"}, "ground_state": {"method": "r²SCAN", "program": "dft", "energy_above_hull_meV_per_atom": 43, "magnetic_order": "antiferromagnetic"}, "notes_on_the_results": {"notes": ["In the calculated order, spins are parallel out to 3.78 Å, and opposed in all of the Co–Co pairs at 3.80 Å and in all of the Fe–Fe pairs at 3.80 Å. The real crystal's pattern can be another.", "Spin–orbit coupling is added to the collinear state by second variation. In r²SCAN the spin moments within atomic spheres are Fe ±3.25, Co ±2.12 μB. The magnetic atoms are taken to be those of Fe and Co.", "The easy axis is c. Spins at right angles to it, along a, cost 0.65 meV per magnetic atom more, so K = 1.90 MJ/m³, to within about 0.17 from the k-points and how they are summed.", "In meV per magnetic atom, the energy along a less that along c is made of +0.51 from spin–orbit coupling in second variation with smearing, +0.11 from removing the smearing and +0.02 from the dipolar fields between the atoms (without a sample's shape). Half the change in each element's spin–orbit energy is Fe −0.17, Co −0.12, Ir +1.11. That splits what two elements cause together equally between them, and would add up to the first part if second order were exact. Here the shares add up to +0.82, which is far from it, so they are at best a rough guide to which element causes the anisotropy.", "Orbital moments are means over a site's atoms, projected on orthogonalised (Löwdin) atomic orbitals, in second variation, and positive where parallel to the atom's spin.", "The dipolar part is summed over the spin density of the run without spin–orbit coupling. It leaves out each atom's field on itself, taking an atom to be all the points that lie nearest to it.", "In its projected form, r²SCAN sees the spin density only along the direction that is being tested, so a tilt of the spins away from that direction has no exchange field.", "By the DFT code's own check, second variation's spin–orbit part may be off even in sign, through terms of higher order in the coupling or too coarse a k-mesh.", "The finest k-mesh has 6,615 points. The directions' energies are summed on it by tetrahedra, which have no smearing but converge more slowly with the k-mesh. The density, the spin and orbital moments and the elements' shares have a Gaussian smearing of 0.1 eV. The PAW data and the cutoff, of 627 eV, are the defaults of the DFT code."]}, "run_times": {"this_property": ["r²SCAN single point (16 atoms, 245 k-points, spin-polarised): 23 s on 8 vCPUs (Intel Xeon).", "NumPy and SciPy, dipolar sum over the spin density: 7 s on 8 vCPUs (Intel Xeon).", "r²SCAN single point with force-theorem magnetic anisotropy, continued from the converged state, 2 runs (16 atoms, 245 k-points, spin-polarised): 5.2 min (1,960-point k-mesh for the non-self-consistent bands) and 11 min (6,615-point k-mesh for the non-self-consistent bands) on 8 vCPUs (Intel Xeon).", "Together these used 2.2 vCPU-hours."]}}